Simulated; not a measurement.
{"formula": "Tl2SeO4", "space_group": "Pnma", "property": "spin–orbit splittings at the band edges", "method": {"name": "r²SCAN with spin–orbit coupling", "program": "dft", "known_error": "In our tests on 11 semiconductors with no atom heavier than tellurium, r²SCAN's split-off energies were typically 5% under the measured ones (in Carrier and Wei, arXiv:cond-mat/0403409), while its gaps are usually too narrow, and its spin splittings have had only one test against measurement (Sakano et al., arXiv:1205.3005)."}, "notes": ["The bands, and so the gap, were made self-consistent with spin–orbit coupling, with no atom moved.", "The crystal has an inversion, which with time reversal keeps every level twofold, so no band's spins are split.", "Coordinates of k are in the reciprocal axes of the conventional cell.", "The remaining notes are on the crystal's structure and ground state.", "The gap in r²SCAN is typically 20 to 30% too narrow, by our tests.", "With spin–orbit coupling a gap in r²SCAN is usually too narrow, so it needn't be nearer the real one than the gap without."], "caution": "The crystal's structure or ground state is in some doubt; see the notes after the results.", "structure": {"cell": {"a": 8.008, "b": 5.874, "c": 11.257}, "sites": [["Tl", "4c", 0.0153, 0.25, 0.2226], ["Tl", "4c", 0.3252, 0.25, 0.9186], ["Se", "4c", 0.2933, 0.25, 0.5712], ["O", "4c", 0.2537, 0.25, 0.4265], ["O", "4c", 0.4953, 0.25, 0.5982], ["O", "8d", 0.2077, 0.0176, 0.6277]], "relaxed_in": "r²SCAN", "starting_structure": "a measured one from the Crystallography Open Database"}, "values": {"r²SCAN_gap_without_the_coupling_eV": 3.82, "r²SCAN_gap_with_the_coupling_eV": 3.62, "valence_top_at": "near k = (0.38, 0, 0)", "conduction_bottom_at": "near k = (0.5, 0.29, 0)", "valence_spin_splitting_meV": 0, "valence_spin_splitting_coefficient_α_eV_Å": 0, "conduction_spin_splitting_meV": 0, "conduction_spin_splitting_coefficient_α_eV_Å": 0}, "ground_state": {"method": "r²SCAN", "program": "dft", "energy_above_hull_meV_per_atom": 0, "magnetic_order": "none"}, "notes_on_the_results": {"notes": ["Without the coupling, neither edge is a threefold level that lies clear of the other bands, so no split-off energy is given.", "The remaining notes are on the crystal's structure and ground state.", "The ground state's band edges weren't searched for again with spin–orbit coupling, so its gap with that may be too wide."]}, "run_times": {"this_property": ["r²SCAN+SOC single point with band energies (28 atoms, 16 k-points, with a search for the band edges over many further k-points): 31 s on 16 vCPUs (AMD EPYC)."]}}